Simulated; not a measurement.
{"formula": "Sr4PdPt", "space_group": "I4_1/amd", "property": "plasma frequency and Fermi velocity", "method": {"name": "r²SCAN", "program": "The DFT code and BoltzTraP2 26.3.1", "known_error": "In our tests on 28 metals, its plasma frequencies missed the measured ones by 13% in the median and were mostly too high, most of all in the magnets Fe and FeSn, at 1.7 and 2.6 times the measured."}, "notes": ["BoltzTraP2 interpolated the bands from 2555 irreducible k-points. The sums over the Fermi surface are at 300 K, without spin–orbit coupling. The plasma frequency is Drude's, unscreened. All electrons are taken to have one mean free path λ, which isn't calculated. Correlations that make electrons heavier are left out."], "structure": {"origin_choice": 2, "cell": {"a": 7.407, "c": 14.789}, "sites": [["Sr", "16f", 0.2532, 0, 0], ["Pd", "4a", 0, 0.75, 0.125], ["Pt", "4b", 0, 0.25, 0.375]], "relaxed_in": "r²SCAN", "starting_structure": "a calculated one from the Alexandria database"}, "values": {"plasma_frequency_eV": 1.71, "rms_fermi_velocity_1e5_m_per_s": 5.08, "resistivity_times_mean_free_path_1e-16_ohm_m2": 89.5, "lowest_plasma_frequency_eV": 1.69, "highest_plasma_frequency_eV": 1.71, "resistivity_times_mean_free_path_along_best_axis_1e-16_ohm_m2": 89.1, "resistivity_times_mean_free_path_along_worst_axis_1e-16_ohm_m2": 90.4}, "ground_state": {"method": "r²SCAN", "program": "dft", "energy_above_hull_meV_per_atom": 28, "magnetic_order": "none"}, "notes_on_the_results": {"notes": ["The plasma frequency is 1.71 eV in the ab plane and 1.69 along c, with a root mean square of 1.71. On their own k-mesh, these sums have 0.15 states per eV and atom at the Fermi level.", "The resistivity times λ is 89.1 × 10⁻¹⁶ Ω m² in the ab plane and 90.4 along c, with a harmonic mean of 89.5.", "The remaining notes are on the crystal's structure and ground state.", "Spin–orbit coupling takes the ground state's density of states at the Fermi level from 0.14 to 0.09 per eV per atom."]}, "run_times": {"this_property": ["r²SCAN single point with band energies, 13 runs (12 atoms, 147 k-points): from 9 s (bands at 27 k-points) to 40 s (bands at 320 k-points) on 16 vCPUs, summing to 6.2 min.", "BoltzTraP2, band interpolation and Boltzmann transport, 6 runs (12 atoms, 7 bands): from 3 s (27 irreducible k-points) to 44 s (2,555 irreducible k-points) on 4 vCPUs (Intel Xeon), summing to 65 s.", "Together these used 1.7 vCPU-hours."]}}